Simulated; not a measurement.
{"material": "amorphous Ge₂₈Sb₁₄Te₃₄Se₂₄", "nominal_atomic_percent": {"Ge": 28.0, "Sb": 14.0, "Se": 24.0, "Te": 34.0}, "how_its_cells_were_made": "A learned potential (a NEP) cooled 6 melts of about 100 atoms (starting temperature 1200 K) at 0.7 K/ps, under 0.3 GPa, and another, PET-MAD, annealed them. VASP, in r²SCAN+rVV10 without spin, then relaxed each glass's atoms and volume at 0 K. The melts were cooled under a load, which was chosen to bring six trial glasses near their measured densities. So fast a quench leaves more disorder than a real glass has, and the composition may really crystallise or unmix.", "cell": "Number 4 of 6. One cell's values scatter about the glass's.", "atoms_in_the_cell": {"Ge": 28, "Sb": 14, "Se": 24, "Te": 34}, "structure": {"method": "A learned potential's quench, last relaxed in r²SCAN+rVV10 by our DFT code.", "cubic_cell_side_angstrom": 14.67, "positions_angstrom": {"Ge": [[7.73, 1.91, 10.63], [9.53, 7.6, 8.42], [5.59, 12.89, 10.73], [0.37, 2.75, 10.14], [7.16, 7.61, 2.82], [13.89, 4.65, 12.69], [4.43, 6.26, 7.86], [2.63, 4.35, 1.15], [12.38, 1.48, 1.53], [0.32, 3.06, 3.48], [10.78, 4.97, 10.72], [1.06, 7.59, 7.43], [3.12, 10.4, 6.88], [11.59, 4.69, 4.48], [13.18, 14.18, 10.28], [0.87, 11.28, 7.56], [7.51, 10.86, 3.61], [6.31, 5.21, 3.26], [4.03, 12.0, 5.18], [5.68, 13.91, 4.14], [8.28, 10.81, 9.07], [13.91, 6.72, 1.58], [10.33, 8.56, 12.23], [13.69, 14.64, 12.71], [8.97, 14.59, 8.07], [4.72, 10.4, 12.81], [7.42, 4.23, 9.98], [13.65, 9.43, 13.37]], "Sb": [[4.68, 9.53, 8.93], [1.08, 0.5, 6.99], [11.05, 13.1, 3.37], [7.5, 11.34, 0.96], [11.82, 12.27, 8.89], [4.76, 2.43, 7.41], [10.7, 3.66, 8.32], [10.78, 8.66, 1.61], [2.35, 7.76, 13.96], [3.59, 13.54, 0.51], [4.93, 2.01, 13.01], [0.14, 5.17, 6.73], [9.11, 1.68, 5.16], [6.31, 5.65, 14.29]], "Se": [[0.78, 8.59, 12.05], [2.68, 7.32, 9.21], [11.77, 0.46, 13.93], [6.84, 11.32, 12.38], [8.55, 5.56, 11.57], [0.02, 2.7, 1.19], [9.99, 1.48, 9.84], [2.19, 8.58, 5.61], [6.06, 7.75, 7.2], [6.23, 11.69, 8.26], [8.26, 4.42, 7.8], [13.29, 14.04, 2.6], [3.91, 10.89, 0.32], [12.41, 7.52, 14.06], [14.48, 5.01, 10.17], [11.59, 3.66, 12.46], [7.7, 12.76, 5.04], [6.32, 0.7, 9.18], [4.55, 8.03, 12.58], [9.25, 4.24, 4.68], [3.95, 14.29, 12.68], [13.26, 1.6, 9.07], [4.59, 6.11, 1.55], [2.32, 2.0, 8.99]], "Te": [[3.47, 4.74, 6.02], [9.47, 0.67, 2.54], [5.38, 9.4, 3.74], [12.07, 6.26, 6.52], [0.64, 2.09, 12.66], [2.6, 5.05, 13.21], [3.23, 11.36, 10.92], [6.4, 13.97, 1.36], [0.87, 13.26, 9.37], [7.68, 1.28, 13.13], [14.27, 10.99, 0.71], [13.27, 9.0, 2.97], [9.19, 8.82, 4.13], [11.74, 7.34, 10.21], [0.64, 5.64, 3.93], [4.86, 4.5, 9.85], [2.32, 1.73, 4.45], [6.29, 1.97, 4.85], [0.68, 12.74, 13.39], [7.75, 8.07, 0.22], [8.0, 8.68, 10.46], [14.56, 12.56, 5.45], [14.02, 9.34, 8.37], [10.03, 10.07, 7.34], [11.53, 5.49, 2.0], [10.39, 11.67, 0.85], [7.88, 4.15, 1.37], [3.7, 14.01, 7.05], [4.23, 2.16, 1.04], [12.8, 2.4, 4.86], [11.94, 10.77, 11.94], [11.47, 14.12, 6.8], [1.94, 12.08, 3.63], [9.36, 12.89, 10.3]]}}, "density": {"method": "The volume that VASP's r²SCAN+rVV10 gave after the learned potential's quench.", "known_error": "It was about 4% under the measured density in 32 chalcogenide glasses and films.", "g_per_cm3": 5.24}, "thermal_conductivity": {"method": "Calculated by the harmonic theory of Allen and Feldman, in r²SCAN+rVV10 without spin, by our plane-wave PAW DFT code. That relaxed the cell's atoms again at its volume, to 0.003 eV/Å, and found its force constants by perturbation theory, at 300 eV and Γ. They were interpolated to 4×4×4 wavevectors, with the long-ranged forces of the Born charges. A mode's diffusivity sums its couplings to the others by the heat flux, and we gave that sum's delta function a Gaussian's standard deviation of 0.33 meV, which is four spacings of the lower half of the modes. The modes have Bose–Einstein statistics, and the structure is frozen at every temperature. Anharmonicity, the long free paths of sound waves, any electrons' heat and a film's interfaces are left out.", "known_error": "It usually reads low, and it failed its check on changes. For about 35 chalcogenide glasses and films at room temperature, it gave a median of about 0.75 of the measured value, and 0.6 to 1.15 for eight in ten. Most bulk selenides read about 0.7, as did Ge₂Sb₂Te₅, the best-measured film, while one laboratory's films and two Te-rich glasses mostly read high. It followed the changes among bulk Ge–Ga–Se glasses, but among like tellurides it did worse than assuming none. Other temperatures are unchecked, and many such glasses soften or crystallise below 600 K.", "at_300_k_w_per_m_k": 0.154, "along_x_y_and_z_at_300_k_w_per_m_k": [0.157, 0.176, 0.128], "by_temperature_w_per_m_k": {"100 K": 0.142, "150 K": 0.149, "200 K": 0.152, "250 K": 0.153, "300 K": 0.154, "400 K": 0.154, "500 K": 0.155, "600 K": 0.155}}, "dielectric_response": {"method": "Perturbation theory in r²SCAN+rVV10 by our DFT code, on one shifted k-point, with the ions' part from the harmonic modes at Γ. One soft mode can dominate that part in a cell.", "known_error": "These weren't checked against measurements, and defect levels in a quenched cell's gap can inflate them. In 99 chalcogenide cells the electronic constant was a median 6% above that of a method in VASP, and the static one 9%. In this cell, the program warned that the k-points may be too few for this response.", "electronic_dielectric_constant": 14.2, "static_dielectric_constant": 30.6, "mean_born_charges_e": {"Ge": 2.24, "Sb": 3.17, "Se": -2.24, "Te": -1.56}}, "run_times": ["r²SCAN+rVV10 relaxation, perturbation theory with a field and Allen–Feldman sums in our DFT code (100 atoms): 1,185 s on 16 vCPUs (AMD EPYC)."]}